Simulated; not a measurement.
{"formula": "Pb2(CO3)Br2", "space_group": "P4/mbm", "property": "relaxed structure and formation energy", "method": {"name": "r²SCAN", "program": "dft", "known_error": "On oxides and halides in our tests, it missed measured formation enthalpies by 0.07 eV per atom and volumes by 1% on average. Its competing phases and elements may have used any of our builds. Put on one zero, their energies agreed within 0.13 meV per atom in nine of ten, but about one magnetic run in fifty ended in another state."}, "notes": ["A learned potential took the relaxation's first steps, and DFT finished it. No distortion of lower symmetry was looked for, except any that an order of spins or orbitals brings, so the crystal may be unstable against one.", "The values with spin–orbit coupling rest on a further run, with no atom moved. All the others leave it out. In our tests on four compounds of Pb, formation energies lay 0.12 eV per atom below measured enthalpies on average without the coupling, and 0.03 below with it.", "The hull is built from a list of measured and predicted phases of these elements, in the same method. Most of those were relaxed by a learned potential and then loosely by DFT, which in a few left the potential's cell as it was.", "Without spin–orbit coupling, which lowers free atoms of Tl, Pb, Bi and Po, the cohesive energy is too high.", "A label such as O1 counts that element's sites, in the structure's order.", "Our list of phases has no other structure of this formula, so none was compared.", "The gap in r²SCAN is typically 20 to 30% too narrow, by our tests.", "With spin–orbit coupling a gap in r²SCAN is usually too narrow, so it needn't be nearer the real one than the gap without."], "values": {"formation_energy_eV_per_atom": -1.35, "energy_above_hull_meV_per_atom": 0, "cohesive_energy_eV_per_atom": 4.4, "band_gap_eV": 3.24, "gap_is_direct": true, "least_direct_gap_eV": 3.24, "density_g_per_cm3": 6.57, "volume_Å3_per_atom": 20.03, "magnetic_order": "none", "formation_energy_with_spin_orbit_eV_per_atom": -1.268, "band_gap_with_spin_orbit_eV": 2.7, "least_direct_gap_with_spin_orbit_eV": 2.7, "dimensions_of_bonding": 3, "is_polar": false, "nearest_neighbours_Å": {"C–O": 1.28, "Pb–O": 2.37, "Pb–Br": 3.14}, "neighbours": {"Pb": "4 O (1 at 2.37, 2 at 2.69 and 1 at 2.75 Å) and 5 Br (2 at 3.14, 1 at 3.18 and 2 at 3.48 Å)", "C": "3 O (2 at 1.28 and 1 at 1.31 Å)", "O1": "1 C at 1.31 Å and 2 Pb at 2.37 Å", "O2": "1 C at 1.28 Å and 3 Pb (2 at 2.69 and 1 at 2.75 Å)", "Br1": "4 Pb at 3.14 Å", "Br2": "6 Pb (2 at 3.18 and 4 at 3.48 Å)"}, "shortest_distances_of_other_pairs_Å": {"Pb–C": 2.99, "Pb–Pb": 3.84}, "lowest_mixture_of_other_formulas": [{"formula": "PbCO3", "space_group": "Pnma", "share_of_atoms": 0.625, "formation_energy_eV_per_atom": -1.494, "structure_is_from": "the Materials Project"}, {"formula": "PbBr2", "space_group": "C2/c", "share_of_atoms": 0.375, "formation_energy_eV_per_atom": -1.07, "structure_is_from": "our own calculations"}], "energy_above_that_mixture_meV_per_atom": -16}, "measured": ["Measured at an unlisted temperature: a = 8.337 Å and c = 9.056 Å (Naturwissenschaften 32, 41, 1944; COD 1542245). Cells that old were often given in kX units, and so may be 0.2% too short. The relaxed volume is 1.8% larger. In the measured cell, the relaxed fractional coordinates put every atom within 0.16 Å of its measured place.", "Measured on Pb2Br2CO3 (phase not stated): density 6.55 g/cm³ (single crystal, 288 K, synthetic tetragonal crystals, specific gravity).", "Measured: volume 19.67 Å³/atom (diffraction)."], "structure": {"cell": {"a": 8.369, "c": 9.151}, "sites": [["Pb", "8k", 0.162, 0.662, 0.2498], ["C", "4g", 0.3243, 0.8243, 0], ["O", "4g", 0.2139, 0.7139, 0], ["O", "8k", 0.3735, 0.8735, 0.1243], ["Br", "4e", 0, 0, 0.2314], ["Br", "4h", 0.3485, 0.8485, 0.5]], "relaxed_in": "r²SCAN", "before_relaxation": {"source": "a measured one from the Crystallography Open Database", "space_group": "P4/mbm", "cell": {"a": 8.337, "c": 9.056}, "sites": [["Pb", "8k", 0.16, 0.66, 0.254], ["C", "4g", 0.328, 0.828, 0], ["O", "4g", 0.222, 0.722, 0], ["O", "8k", 0.381, 0.881, 0.12], ["Br", "4e", 0, 0, 0.215], ["Br", "4h", 0.335, 0.835, 0.5]]}}, "notes_on_the_results": {"notes": ["Through its 4 O and 5 Br, Pb shares faces with 6 Pb, edges with 1 Pb and 1 C, and corners with 7 Pb and 2 C. Through its 3 O, C shares edges with 2 Pb, and corners with 4 Pb.", "The formation energy is relative to fcc Pb, graphite, O₂ molecules and solid Br₂.", "The PbBr₂ in the mixture lies 8 meV per atom below a measured form, which is in space group Pnma (COD 9009196).", "The relaxed crystal is itself among the listed phases, one from the Materials Project, and the Materials Project or the COD lists a sample in its space group.", "No moments survive from a start with parallel spins.", "The band gap is direct, at Γ."]}, "run_times": {"relaxation_and_ground_state": ["The learned potential PET-MAD, first guess at the structure, which DFT may not use (32 atoms): 15 s on 4 vCPUs (AMD EPYC).", "r²SCAN single point (32 atoms, 3×3×3 k-mesh, spin-polarised): 13 s on 16 vCPUs (AMD EPYC).", "r²SCAN single point (32 atoms, 3×3×3 k-mesh): 20 s on 4 vCPUs (AMD EPYC).", "r²SCAN relaxation, 2 runs (32 atoms): 14 s (64 k-points, 2 steps) and 17 s (3×3×3 k-mesh, 6 steps) on 16 vCPUs (AMD EPYC).", "r²SCAN single point with band energies (32 atoms, 3×3×3 k-mesh, bands at 52 k-points): 23 s on 16 vCPUs (AMD EPYC).", "r²SCAN single point with band energies (32 atoms, 3×3×3 k-mesh, bands at 5 k-points): 25 s on 4 vCPUs (AMD EPYC).", "r²SCAN+SOC single point with band energies, 2 runs (32 atoms, 3×3×3 k-mesh): 29 s (bands at 9 k-points) and 29 s (with a search for the band edges over many further k-points) on 16 vCPUs (AMD EPYC).", "Together these used 37 vCPU-minutes."]}}